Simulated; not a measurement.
{"formula": "Fe4IrGa", "space_group": "P4/mmm", "property": "relaxed structure and formation energy", "method": {"name": "r²SCAN", "program": "dft", "known_error": "On magnetic metals in our tests, it missed measured formation enthalpies by 0.08 eV per atom and volumes by 2% on average. Its competing phases and elements may have used any of our builds. Put on one zero, their energies agreed within 0.13 meV per atom in nine of ten, but about one magnetic run in fifty ended in another state."}, "notes": ["A learned potential took the relaxation's first steps, and DFT finished it. No distortion of lower symmetry was looked for, except any that an order of spins or orbitals brings, so the crystal may be unstable against one.", "The values with spin–orbit coupling rest on a further run, with no atom moved and the spins started along c. All the others leave it out.", "The hull is built from a list of measured and predicted phases of these elements, in the same method. Most of those were relaxed by a learned potential and then loosely by DFT, which in a few left the potential's cell as it was.", "In our tests the cohesive energies of 22 transition metals missed by 0.4 eV per atom on average, and a compound carries its elements' errors in proportion.", "The states at the Fermi level are averaged over about 0.1 eV.", "A label such as Fe1 counts that element's sites, in the structure's order.", "The formation energy is relative to ferromagnetic bcc Fe, fcc Ir and α-Ga.", "Our list of phases has no other structure of this formula, so none was compared.", "r²SCAN puts the magnetic metals Cr, Fe and Co too low in energy beside many of their compounds, so one that has been made can seem unstable, most of all where that element is among its competing phases. In our tests, the formation energies of CoSb, Co₂P, Zr₂Co, HfCo₂, FeGe, FeSi and Cr₃Si lay about 0.1 to 0.2 eV per atom above measured ones, but those of Pt's alloys with Cr or Fe (CrPt₃, FePt, FePt₃ and Fe₃Pt) lay about as far below.", "The magnetic orders were compared without spin–orbit coupling, which is strong on Ir, and can change which is lowest.", "r²SCAN can give a metal moments that are too large, or that the real one lacks, and can choose the wrong order."], "values": {"formation_energy_eV_per_atom": -0.114, "energy_above_hull_meV_per_atom": 79, "cohesive_energy_eV_per_atom": 4.88, "band_gap_eV": 0.0, "states_at_fermi_level_per_eV_per_atom": 0.46, "unenhanced_sommerfeld_coefficient_mJ_per_K2_per_mol_of_atoms": 1.08, "density_g_per_cm3": 10.67, "volume_Å3_per_atom": 12.58, "magnetic_order": "ferromagnetic", "kind_of_order_is_decided_in_this_method": true, "net_moment_μB_per_formula_unit": 11.62, "formation_energy_with_spin_orbit_eV_per_atom": -0.113, "band_gap_with_spin_orbit_eV": 0.0, "states_at_fermi_level_with_spin_orbit_per_eV_per_atom": 0.5, "dimensions_of_bonding": 3, "is_polar": false, "nearest_neighbours_Å": {"Fe–Fe": 2.51, "Fe–Ga": 2.52, "Fe–Ir": 2.6}, "neighbours": {"Fe1": "5 Fe (4 at 2.51 and 1 at 2.71 Å), 4 Ga at 2.52 Å and 1 Ir at 2.81 Å", "Fe2": "9 Fe (4 at 2.51, 1 at 2.97 and 4 at 3.01 Å), 4 Ir at 2.60 Å and 1 Ga at 2.67 Å", "Ir": "10 Fe (8 at 2.60 and 2 at 2.81 Å) and 4 Ir at 3.01 Å", "Ga": "10 Fe (8 at 2.52 and 2 at 2.67 Å)"}, "shortest_distances_of_other_pairs_Å": {"Ga–Ga": 3.01}, "lowest_mixture_of_other_formulas": [{"formula": "Fe7Ir", "space_group": "Im-3m", "share_of_atoms": 0.667, "formation_energy_eV_per_atom": -0.096, "structure_is_by_analogy": true}, {"formula": "Ir3Ga5", "space_group": "P-4n2", "share_of_atoms": 0.222, "formation_energy_eV_per_atom": -0.517, "structure_is_from": "the Materials Project"}, {"formula": "Fe3Ga", "space_group": "Pm-3m", "share_of_atoms": 0.111, "formation_energy_eV_per_atom": -0.126, "structure_is_from": "the Materials Project"}], "energy_above_that_mixture_meV_per_atom": 79}, "structure": {"cell": {"a": 3.013, "c": 8.319}, "sites": [["Fe", "2g", 0, 0, 0.3374], ["Fe", "2h", 0.5, 0.5, 0.1787], ["Ir", "1a", 0, 0, 0], ["Ga", "1d", 0.5, 0.5, 0.5]], "relaxed_in": "r²SCAN", "before_relaxation": {"source": "a calculated one from the Alexandria database", "space_group": "P4/mmm", "cell": {"a": 2.986, "c": 8.473}, "sites": [["Fe", "2g", 0, 0, 0.3352], ["Fe", "2h", 0.5, 0.5, 0.1809], ["Ir", "1a", 0, 0, 0], ["Ga", "1d", 0.5, 0.5, 0.5]]}}, "run_times": {"relaxation_and_ground_state": ["The learned potential PET-OMat, first guess at the structure, which DFT may not use (6 atoms): 8 s on 4 vCPUs (AMD EPYC).", "r²SCAN single point, 28 runs: from 6 s (6 atoms, 384 k-points, light settings) to 47 s (12 atoms, 192 k-points, spin-polarised, light settings) on 4 vCPUs, summing to 9.7 min.", "r²SCAN single point, 7 runs (spin-polarised): from 6 s to 10 s (both of those: 12 atoms, 256 k-points, light settings) on 16 vCPUs (AMD EPYC), summing to 54 s.", "r²SCAN relaxation (6 atoms, 486 k-points, spin-polarised, 7 steps): 35 s on 4 vCPUs (Intel Xeon).", "r²SCAN relaxation, 7 runs (spin-polarised): from 9 s (12 atoms, 288 k-points, 8 steps) to 28 s (12 atoms, 264 k-points, 7 steps) on 16 vCPUs (AMD EPYC), summing to 1.9 min.", "r²SCAN single point with band energies (6 atoms, 1,152 k-points, bands at 278 k-points, spin-polarised): 15 s on 16 vCPUs (AMD EPYC).", "r²SCAN single point with density of states (6 atoms, 288 k-points, 2,304-point k-mesh for the density of states, spin-polarised): 40 s on 4 vCPUs (Intel Xeon).", "r²SCAN+SOC single point with density of states (6 atoms, 288 k-points, 2,304-point k-mesh for the density of states): 13 s on 16 vCPUs (AMD EPYC).", "Together these used 96 vCPU-minutes."]}}